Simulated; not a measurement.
{"formula": "Ru2NbAl", "space_group": "P4/mmm", "property": "Bader charges", "method": {"name": "r²SCAN, with Bader's analysis of the density", "program": "our DFT code", "known_error": "In our tests on over 100 crystals, our DFT code's and VASP's mean charges of an element differed by 0.01 e in the median, and by about 0.3 e at most, in perchlorates, where our DFT code's match a calculation with all the electrons."}, "notes": ["A Bader charge is not an oxidation state: in a salt it's usually smaller, and in an alloy it also counts how the atoms share the space.", "Our own script averages the atoms' charges, and gives any maximum of the density on a bond between two like atoms of a non-metal or metalloid to those atoms.", "Electrons between the atoms, as in an electride, count as an atom's unless the density has a maximum there."], "values": {"mean_charges_e": {"Ru": -1.58, "Nb": 1.3, "Al": 1.86}, "mean_basin_volumes_Å3": {"Ru": 20.0, "Nb": 12.2, "Al": 6.0}}, "structure": {"cell": {"a": 3.099, "c": 6.073}, "sites": [["Ru", "2g", 0, 0, 0.2551], ["Nb", "1c", 0.5, 0.5, 0], ["Al", "1d", 0.5, 0.5, 0.5]], "relaxed_in": "r²SCAN", "starting_structure": "a calculated one from the Open Quantum Materials Database"}, "ground_state": {"method": "r²SCAN", "program": "our DFT code", "energy_above_hull_meV_per_atom": 94, "magnetic_order": "none"}, "notes_on_the_results": {"notes": ["The remaining notes are on the crystal's structure and ground state.", "The crystal lies 94 meV per atom above another structure of this formula, a measured one (COD 1523383) in space group Fm-3m."]}, "run_times": {"this_property": ["Our DFT code, r²SCAN single point with Bader charges (4 atoms, 3,584 k-points): 13 s on 4 vCPUs (Intel Xeon)."]}}